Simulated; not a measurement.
{"formula": "Hf3GaC", "space_group": "Cmcm", "property": "electric field gradients and quadrupole couplings", "method": {"name": "r²SCAN", "program": "dft", "known_error": "In our tests on 74 crystals, 83 quadrupole couplings of various elements lay typically 10% from the measured ones, and within 25% four times in five, though small ones can be far off."}, "notes": ["The gradients are for atoms at rest. Vzz is the tensor's principal value of largest size. A coupling is the size of eQVzz/h, for the isotope's tabulated quadrupole moment Q (Stone, IAEA, INDC(NDS)-0833, 2021). A site's number counts its element's sites in the structure's order.", "Spin–orbit coupling is left out, which can move the gradients at and beside Hf. In our tests it moved some heavy elements' by next to nothing, and Bi's in Bi₂Se₃ by over half."], "caution": "Some of these results are doubtful; see the notes after them.", "structure": {"cell": {"a": 3.366, "b": 11.342, "c": 8.88}, "sites": [["Hf", "4c", 0, 0.0477, 0.25], ["Hf", "8f", 0, 0.371, 0.046], ["Ga", "4c", 0, 0.748, 0.25], ["C", "4a", 0, 0, 0]], "relaxed_in": "r²SCAN", "starting_structure": "a calculated one, made by putting other elements into a structure from the Materials Project or the Crystallography Open Database and relaxing it with the learned potential PET-OMat"}, "values": {"sites": {"Hf1": {"Vzz_1e21_V_per_m2": 36.1, "asymmetry": 0.67, "isotope": "177Hf", "quadrupole_coupling_size_MHz": 2946, "highest_NQR_line_MHz": 602}, "Hf2": {"Vzz_1e21_V_per_m2": 16.6, "asymmetry": 0.26, "isotope": "177Hf", "quadrupole_coupling_size_MHz": 1352, "highest_NQR_line_MHz": 288}, "Ga": {"Vzz_1e21_V_per_m2": 7.73, "asymmetry": 0.58, "Vzz_axis": "along a", "isotope": "69Ga", "quadrupole_coupling_size_MHz": 32.0, "highest_NQR_line_MHz": 16.9}, "C": {"Vzz_1e21_V_per_m2": -0.16, "asymmetry": 0.4}}}, "ground_state": {"method": "r²SCAN", "program": "dft", "energy_above_hull_meV_per_atom": 0, "magnetic_order": "none"}, "notes_on_the_results": {"notes": ["By Löwdin's projections, Ga's p orbital along the axis of Vzz holds 0.76 electrons, and the two across it 0.96 each on average. These counts move charge from anions to cations, so they compare only between sites with like neighbours, and to about 0.03 electron. In our tests such counts followed large changes of a gradient, but not always those of about 10%.", "At Hf1, Hf2 and C, a coarser mesh of k-points may change the gradient by up to a quarter, or by 0.04 × 10²¹ V/m² where it is small."]}, "run_times": {"this_property": ["r²SCAN single point with electric field gradients, 2 runs (10 atoms): 20 s (1,176 k-points) and 38 s (2,304 k-points) on 16 vCPUs (AMD EPYC).", "r²SCAN single point (10 atoms, 576 k-points): 55 s on 4 vCPUs (AMD EPYC).", "Together these used 19 vCPU-minutes."]}}